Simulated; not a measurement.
{"formula": "CsAg(NO3)2", "space_group": "C2/m", "property": "Bader charges", "method": {"name": "r²SCAN, with Bader's analysis of the density", "program": "our DFT code", "known_error": "In our tests on over 100 crystals, our DFT code's and VASP's mean charges of an element differed by 0.01 e in the median, and by about 0.3 e at most, in perchlorates, where our DFT code's match a calculation with all the electrons."}, "notes": ["A Bader charge is not an oxidation state: in a salt it's usually smaller, and in an alloy it also counts how the atoms share the space.", "Our own script averages the atoms' charges, and gives any maximum of the density on a bond between two like atoms of a non-metal or metalloid to those atoms.", "The remaining notes are on the crystal's structure and ground state.", "r²SCAN puts Cu's and Ag's filled d levels too high, so such a compound's gap is typically 0.8 to 1.5 eV too narrow, and can close."], "values": {"mean_charges_e": {"Cs": 0.93, "Ag": 0.74, "N": 0.89, "O": -0.57}, "mean_basin_volumes_Å3": {"Cs": 36.5, "Ag": 20.8, "N": 5.1, "O": 14.9}}, "structure": {"cell": {"a": 20.633, "b": 5.572, "c": 5.496, "beta": 96.13}, "sites": [["Cs", "4i", 0.0905, 0, 0.286], ["Ag", "4i", 0.3213, 0, 0.1796], ["N", "4i", 0.2597, 0, 0.6617], ["N", "4i", 0.4611, 0, 0.2344], ["O", "4i", 0.2186, 0, 0.8127], ["O", "4i", 0.2408, 0, 0.436], ["O", "4i", 0.3196, 0, 0.7322], ["O", "4i", 0.4786, 0, 0.7414], ["O", "8j", 0.0702, 0.3051, 0.7781]], "relaxed_in": "r²SCAN", "starting_structure": "a calculated one from the Materials Project"}, "ground_state": {"method": "r²SCAN", "program": "our DFT code", "energy_above_hull_meV_per_atom": 0, "magnetic_order": "none"}, "run_times": {"this_property": ["Our DFT code, r²SCAN single point with Bader charges (20 atoms, 135 k-points): 11 s on 16 vCPUs (AMD EPYC)."]}}